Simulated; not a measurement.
{"formula": "SrCo2V2O8", "space_group": "I4_1cd", "property": "electric field gradients and quadrupole couplings", "method": {"name": "r²SCAN+U (U = 2.3 eV on Co and 1 eV on V)", "program": "dft", "known_error": "In our tests on 74 crystals, none a known magnet or with a U, 83 quadrupole couplings lay typically 10% from the measured ones, but small ones can be far off, and in four salts with nearly degenerate d orbitals Fe's Mössbauer splittings were mostly 1.6 to 3 times too large."}, "notes": ["The gradients are for atoms at rest. Vzz is the tensor's principal value of largest size. A coupling is the size of eQVzz/h, for the isotope's tabulated quadrupole moment Q (Stone, IAEA, INDC(NDS)-0833, 2021). A site's number counts its element's sites in the structure's order.", "The gradients are those of the magnetic state, whose order, uneven filling of the orbitals or slight distortion can give a site a gradient or an asymmetry that the structure's symmetry forbids. Where it makes a site's atoms differ, the largest is given. An NQR line leaves out the hyperfine field of that order, which would split it.", "The remaining notes are on the crystal's structure and ground state.", "In our tests on oxides, the gap in r²SCAN with a U missed measured ones by 0.5 eV on average, and was about as often too wide as too narrow.", "r²SCAN+U can choose the wrong magnetic order, or give one to a crystal that really has none."], "caution": "Some of these results are doubtful; see the notes after them.", "structure": {"cell": {"a": 12.256, "c": 8.457}, "sites": [["Sr", "8a", 0, 0, 0], ["Co", "16b", 0.1666, 0.1702, 0.2883], ["V", "16b", 0.0796, 0.2616, 0.9178], ["O", "16b", 0.0007, 0.173, 0.3197], ["O", "16b", 0.0035, 0.3554, 0.5076], ["O", "16b", 0.1559, 0.1831, 0.048], ["O", "16b", 0.1594, 0.332, 0.782]], "relaxed_in": "r²SCAN+U (U = 2.3 eV on Co and 1 eV on V)", "starting_structure": "a calculated one from the Materials Project"}, "values": {"sites": {"Sr": {"Vzz_1e21_V_per_m2": 2.4, "asymmetry": 0.66, "isotope": "87Sr", "quadrupole_coupling_size_MHz": 17.7, "highest_NQR_line_MHz": 2.85}, "Co": {"Vzz_1e21_V_per_m2": 10.2, "asymmetry": 0.17, "isotope": "59Co", "quadrupole_coupling_size_MHz": 103, "highest_NQR_line_MHz": 22.1}, "V": {"Vzz_1e21_V_per_m2": -1.85, "asymmetry": 0.48, "Vzz_axis": "at 80° to its shortest bond (to O)", "isotope": "51V", "quadrupole_coupling_size_MHz": 2.32, "highest_NQR_line_MHz": 0.485}, "O1": {"Vzz_1e21_V_per_m2": 2.74, "asymmetry": 0.09, "isotope": "17O", "quadrupole_coupling_size_MHz": 1.69, "highest_NQR_line_MHz": 0.507}, "O2": {"Vzz_1e21_V_per_m2": 2.32, "asymmetry": 0.22, "isotope": "17O", "quadrupole_coupling_size_MHz": 1.43, "highest_NQR_line_MHz": 0.426}, "O3": {"Vzz_1e21_V_per_m2": 3.42, "asymmetry": 0.7, "isotope": "17O", "quadrupole_coupling_size_MHz": 2.12, "highest_NQR_line_MHz": 0.588}, "O4": {"Vzz_1e21_V_per_m2": 3.38, "asymmetry": 0.84, "isotope": "17O", "quadrupole_coupling_size_MHz": 2.09, "highest_NQR_line_MHz": 0.569}}}, "ground_state": {"method": "r²SCAN+U", "program": "dft", "energy_above_hull_meV_per_atom": 0, "magnetic_order": "antiferromagnetic"}, "notes_on_the_results": {"notes": ["By Löwdin's projections, V's d orbitals hold 3.25 electrons, and dxy + dx²−y² − (dxz + dyz)/2 − dz² is +0.01, with z along the axis of Vzz. These counts move charge from anions to cations, so they compare only between sites with like neighbours, and to about 0.03 electron. A positive imbalance makes Vzz more positive, but uneven p orbitals, which aren't counted, often outweigh it.", "Where the asymmetry is near 1, Vzz's sign and axis say little.", "The remaining notes are on the crystal's structure and ground state.", "The electrons with a U may settle in several states, and this is the lowest that a search found in this cell."]}, "run_times": {"this_property": ["r²SCAN+U single point with electric field gradients (52 atoms, 81 k-points, spin-polarised): 3.3 min on 16 vCPUs (AMD EPYC).", "r²SCAN+U single point (52 atoms, 81 k-points, spin-polarised): 3.5 min on 16 vCPUs (AMD EPYC).", "Together these used 1.8 vCPU-hours."]}}